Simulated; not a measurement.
{"formula": "Zr2Pd2InSb", "space_group": "I-42d", "property": "elastic stiffness", "method": {"name": "r²SCAN, from the stresses under strains of about 1% with the atoms relaxed, at 0 K", "program": "dft", "known_error": "In our tests of r²SCAN on semiconductors and insulators without moments, the bulk modulus was typically 6% from the measured one (167 crystals), and the shear modulus 4%, mostly too high (57)."}, "notes": ["The constants are the independent ones, in Voigt's notation, with x along a and y in the plane of a and b.", "The first three moduli are a polycrystal's, as Hill's means of Reuss's and Voigt's bounds, and they give the sound speeds and the Debye temperature. The hydrostatic bulk modulus is a single crystal's, in the limit of zero pressure. The minimum conductivity is Cahill's estimate of what vibrations alone would carry in the same solid fully disordered, at high temperature, and isn't the crystal's.", "An elastically stable crystal can still have unstable vibrations.", "The values leave out spin–orbit coupling.", "The remaining notes are on the crystal's structure and ground state.", "In an intermetallic compound, boride, carbide or silicide of a transition metal, the gap in r²SCAN can be too wide as well as too narrow."], "structure": {"cell": {"a": 6.351, "c": 12.755}, "sites": [["Zr", "8c", 0, 0, 0.2455], ["Pd", "8d", 0.2559, 0.25, 0.125], ["In", "4a", 0, 0, 0], ["Sb", "4b", 0, 0, 0.5]], "relaxed_in": "r²SCAN", "starting_structure": "a calculated one from the Open Quantum Materials Database"}, "values": {"bulk_modulus_GPa": 126, "shear_modulus_GPa": 57.6, "young_modulus_GPa": 150, "poisson_ratio": 0.3, "elastically_stable": true, "elastic_constants_GPa": {"C11": 192, "C12": 92.9, "C13": 93.3, "C33": 187, "C44": 64.6, "C66": 64.4}, "density_g_per_cm3": 8.16, "hydrostatic_bulk_modulus_GPa": 126, "bulk_modulus_bounds_GPa": [126, 126], "shear_modulus_bounds_GPa": [57.0, 58.2], "universal_anisotropy_index": 0.1, "bulk_over_shear_modulus": 2.18, "young_moduli_along_x_y_z_GPa": [131, 131, 126], "linear_compressibilities_along_x_y_z_per_TPa": [2.62, 2.62, 2.73], "longitudinal_sound_speed_km_per_s": 4.98, "transverse_sound_speed_km_per_s": 2.66, "mean_sound_speed_km_per_s": 2.97, "debye_temperature_K": 318, "minimum_lattice_thermal_conductivity_W_per_m_K": 0.74}, "ground_state": {"method": "r²SCAN", "program": "dft", "energy_above_hull_meV_per_atom": 0, "magnetic_order": "none"}, "run_times": {"this_property": ["r²SCAN relaxation in a fixed cell for the elastic constants, 4 runs (12 atoms, 200 k-points): from 23 s to 44 s (both of those: 4 steps) on 16 vCPUs (AMD EPYC), summing to 2.2 min."]}}